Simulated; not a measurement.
{"title": "HF turning OH into H₂O, on bare hexagonal La₂O₃(0001) (after 1 HF)", "sort": "an anion's removal by an acid", "process": "chemical etching, by neutral molecules or atoms in a vacuum, with no ions, light or solvent", "equation": "*La + *OH + HF(g) → *La–F + H₂O(g)", "notation": "A star marks an atom that is bound to the rest of the solid, a dot a dangling bond, and (g) one molecule or atom in the gas. A cation is written with every halogen that touches it, shared ones included, and without its other anions, so that isn't its valence.", "surface": "bare hexagonal La₂O₃(0001). The surface had already been through *La + *O + HF(g) → *La–F + *O–H. Each earlier step gave the lowest such product that a search found, whatever its barrier.", "molecules": ["HF, hydrogen fluoride"], "series": [{"series": "A molecule parts over two of the surface's atoms (the etchant: HF; the proton's relay: none; the earlier steps: 1 × HF on one anion; the atoms to which its halves are drawn: a cation and OH)", "what_changes": "the surface and its site", "here": "bare hexagonal La₂O₃(0001); La and OH"}, {"series": "A molecule parts over two of the surface's atoms (the etchant: HX; the proton's relay: none; the surface: bare hexagonal La₂O₃(0001); the earlier steps: 1 × HX on one O; the atoms to which its halves are drawn: La and OH)", "what_changes": "the halogen X", "here": "F"}], "method": {"slab": "The slab was cut from the bulk crystal, with 2 layers of five planes, of which the lowest is held. Its back is bare and relaxed. For this record DFT relaxed all but the 45 held atoms of the slab's 92 (La₃₆HO₅₄F), in a periodic cell of 11.79 by 11.79 Å at 120° (1.20 nm²) that is 27.5 Å high. The cell's sides and the held atoms' places were set beforehand, with our DFT code, another plane-wave PAW code.", "dft": "Plane-wave PAW DFT in VASP 6.6.1, with a cutoff of 500 eV, the Γ point alone, Gaussian smearing of 0.01 eV and a dipole correction. Each gas is one molecule in a box, at the same cutoff. The PAW datasets are VASP's F_GW_new, H_GW, La_GW and O_GW_new, whose projectors are applied in real space on slabs. Structures were converged on r²SCAN+rVV10's own forces, to 0.03 eV/Å unless a doubt says otherwise, by our optimiser, in which a learned potential only chooses the next point. Each energy is then a single point from a fresh start, with its total moment held at a whole number. Where a closed shell on a slab had orbitals that polarise easily, or a narrow gap, a start with opposed moments was tried too, and a triplet if that won, if the gap was narrow or, in r²SCAN+rVV10, if one atom had filled and empty levels close together. A molecule with a small gap was tried at other total moments. Other methods began from r²SCAN+rVV10's moments, and on a slab kept an open shell's total. The lowest state is given, and that search can miss a lower one. The values in HSE06-D3(BJ), rev-vdW-DF2 and RPBE are such single points on r²SCAN+rVV10's structures, and not those methods' own minima or saddles. RPBE has no dispersion term, so can put a state that dispersion binds, as it does a large adsorbed molecule, far too high. Short launches in RPBE start each run, seed its spins, and print the charges of r²SCAN+rVV10's orbitals, which they then hold still. Their energies and forces, of which VASP can warn, aren't used. HSE06's exact exchange is on VASP's coarser grid (PRECFOCK = Fast), which by an estimate puts about 1% of such cases off by 0.02 to 0.05 eV, or over 10% of a small value.", "search": "Paths were searched with the potential PET-MAD (PET-MAD-S 1.6, learned from r²SCAN without spin), with D3(BJ) added. From 3 choices of reacting atoms it relaxed 80 poses with the bonds half made, tried to climb from 12 of them to saddles, and drove the bonds from 26 other starts, and found 4 paths, repeats included. One of the lowest paths was then tried in DFT. A lower path, or another reaction altogether, may exist. Any barrier between the gas and the path's start wasn't searched for in DFT. Beside those counts, a second search from 29 new starts, with another learned potential, offered DFT no further path. The lowest product was also sought by a second search, from new starts.", "zero_point_terms": "They are harmonic, from the vibrations of 12 atoms at and around the reacting bonds, with all the others held. DFT's are from central differences of 0.03 Å, which soften the turning of an X–H, so that a free H₂'s or HF's reads up to about 200i cm⁻¹. "}, "known_errors": ["This sort of step hasn't been checked against measurements. Where 17 saddles from the same search were set against experiments, mostly for small molecules on silicon and metals, r²SCAN+rVV10's energy from the gas was off by 0.38 eV on average (70% of their mean size), and too low in 16. These checks, and any counts of repeated searches, are from calculations in our DFT code, another code. The quickest 26 of 28 steps that were searched afresh in both codes had the same sort of outcome, though in one a search found only a part of the path. Their r²SCAN+rVV10 barriers and other energies differed by a mean 0.018 eV (under 2%), and by at most 0.05 eV but for two reaction energies (0.13 and 0.28 eV), whose searches probably found different products. The other 2 weren't compared.", "In a random 44 steps with a whole barrier, a harder search from another seed moved that by a mean 0.04 eV (3%), and lowered no highest saddle by over 0.05 eV, but in two it found only a barrier 0.3 or 0.5 eV (5 or 48%) higher. Of eight with a partial or stray path, it lowered one by 1.05 eV (75% of those barriers' mean). Of 11 with no barrier, it gave a saddle in one. ", "Energies are electronic ones, extrapolated to no smearing, with no zero-point, thermal or entropy terms and no spin–orbit coupling. They hold for this slab and coverage, and the slab's size wasn't varied for this case.", "A surface that earlier steps prepared may not be in its lowest form. "], "doubts": ["Some of these results are doubtful; see the notes after them."], "reacting_bonds": {"mechanism_searched": "The molecule's F goes to La. Its H goes to OH, which leaves as H₂O.", "site_and_mechanism": "over two bonded atoms", "bonds_to_form": ["La73–F93", "O82–H94"], "bonds_to_break": ["F93–H94"], "bonds_free_to_break_or_stay": ["O82–La73", "O82–La74", "O82–La79"]}, "outcome": "No saddle was found. At the path's start the gas has already split, but with F93 on La74 and La77. The atoms were dragged into the named bonding, with that on La73, and fell out of it when they were let go. So as far as it was followed, the step needs only the rise to the products apart. The rest of the way to the gas wasn't calculated.", "values": [{"quantity": "rise with no saddle", "definition": "The energy of the products apart less that of the path's start. r²SCAN+rVV10 found no saddle on the way. The other methods didn't test for one.", "eV": {"r²SCAN+rVV10": 0.82, "HSE06-D3(BJ)": 0.81, "rev-vdW-DF2": 0.74, "RPBE": 0.39}, "agreement": "The slab's 3 methods with dispersion span 0.08 eV, or 10% of r²SCAN+rVV10's value.", "zero_point_term_to_add_eV": {"r²SCAN+rVV10": -0.1}}, {"quantity": "reaction energy", "definition": "The energy of the products apart less that of the reactants apart. It's negative where the step releases energy. The surface after was relaxed from this path's end, and may not be in its lowest form.", "eV": {"r²SCAN+rVV10": -0.74, "HSE06-D3(BJ)": -0.67, "rev-vdW-DF2": -0.69, "RPBE": -0.75}, "agreement": "The slab's 3 methods with dispersion agree on the sign, and span 0.07 eV, or 9% of r²SCAN+rVV10's value. RPBE, without dispersion, has the same sign as r²SCAN+rVV10.", "zero_point_term_to_add_eV": {"r²SCAN+rVV10": 0.01}}, {"quantity": "reaction energy to the lowest product found", "definition": "The same equation's energy, to the lowest product of a separate search over sites and conformers, which a learned potential proposed and DFT relaxed. No path to that product was calculated. This case's series take this value. Its route or site: over two bonded atoms. In it La73 is bonded to O85, O84, O67, F91, O64 and O68; La74 is bonded to O83, O86, O69, F91, F93, O68 and O65; La79 is bonded to O88, O90, O70, F91, O65 and O64; F93 is bonded to La75, La78 and La74. The lowest product also has La60–O87 and La73–F91 formed, and La61–O88 and La80–F91 parted, which its energy includes.", "eV": {"r²SCAN+rVV10": -0.81, "HSE06-D3(BJ)": -0.77, "rev-vdW-DF2": -0.77, "RPBE": -0.87}, "agreement": "The slab's 3 methods with dispersion agree on the sign, and span 0.04 eV, or 5% of r²SCAN+rVV10's value. RPBE, without dispersion, has the same sign as r²SCAN+rVV10."}], "states": {"about": "All of these are r²SCAN+rVV10's, unless a key names another method. An atom's number is its place in the cell, and a bonded neighbour is any atom within about 1.3 times the sum of the covalent radii, which at a saddle can be a mere contact. Energies count from the surface before the step, with any arriving gas far away. Stiff vibrations are the harmonic ones above 1300 cm⁻¹, of the atoms around the reacting bonds alone. A slab's gap and edges are those of the whole thin slab at its k-points, surface states and underside included, so they aren't the material's own. Where a molecule has no bound empty level, its LUMO is a state of its box. The dipole is the whole cell's, and is positive where its positive end is on top. Bader's charges are from VASP's smooth valence density, in basins that critic2 found, and in tests lay up to 0.23 e from those of our DFT code (about 6% of Si's, and 10% of H's). ", "in_order": [{"state": "the surface before the step", "is": "a minimum", "lengths_Å": {"O82–La73": 2.41, "O82–La74": 2.6, "O82–La79": 2.63}, "stiff_vibrations_per_cm": [3745], "bonded_neighbours_Å": {"La73": "O84 2.33, O85 2.34, O82 2.41, O67 2.58, O68 2.62, O64 2.63", "La74": "O83 2.31, O86 2.33, O65 2.48, O82 2.60, O69 2.72, O68 2.78, F91 2.94", "La79": "O90 2.34, O88 2.35, O64 2.53, O82 2.63, O65 2.80, O70 2.90, F91 2.48", "O82": "H92 0.97, La73 2.41, La74 2.60, La79 2.63"}, "bader_charges_e": {"La73": 2.1, "La74": 2.11, "La79": 2.12, "O82": -1.39}, "gap_eV": {"r²SCAN+rVV10": 4.29, "HSE06-D3(BJ)": 5.12}, "band_edges_from_the_vacuum_eV": {"r²SCAN+rVV10": {"highest_filled": -5.61, "lowest_empty": -1.33}, "HSE06-D3(BJ)": {"highest_filled": -6.25, "lowest_empty": -1.13}}, "dipole_e_Å": 0.04}, {"state": "the arriving gas", "is": "a molecule of HF", "lengths_Å": {"F93–H94": 0.92}, "stiff_vibrations_per_cm": [4055], "bonded_neighbours_Å": {"F93": "H94 0.92", "H94": "F93 0.92"}, "bader_charges_e": {"F93": -0.77, "H94": 0.77}, "homo_lumo_gap_eV": {"r²SCAN+rVV10": 9.72, "HSE06-D3(BJ)": 10.73}}, {"state": "the path's start", "is": "a minimum", "energy_eV": -1.55, "lengths_Å": {"La73–F93": 3.17, "O82–H94": 0.99, "F93–H94": 1.64, "O82–La73": 2.63, "O82–La74": 4.46, "O82–La79": 4.98}, "stiff_vibrations_per_cm": [1645, 3262, 3819], "bonded_neighbours_Å": {"La73": "O84 2.31, O85 2.32, O68 2.55, O82 2.63, O67 2.70, O64 2.81, F91 2.55", "La74": "O83 2.33, O86 2.33, O65 2.60, O68 2.72, O69 2.91, F91 2.50, F93 2.51", "La79": "O88 2.32, O90 2.33, O70 2.51, O64 2.61, O65 2.64, F91 2.41", "O82": "H92 0.96, H94 0.99, La73 2.63", "F93": "La74 2.51, La77 2.56", "H94": "O82 0.99"}, "bader_charges_e": {"La73": 2.13, "La74": 2.15, "La79": 2.1, "O82": -1.3, "F93": -0.82, "H94": 0.68, "sum over the atoms from the gas": -0.14}, "gap_eV": {"r²SCAN+rVV10": 4.3, "HSE06-D3(BJ)": 5.16}, "dipole_e_Å": 0.01, "other_bonds_since_the_reactants": "La59–O86, La73–F91, La74–F93 and La77–F93 formed, and La61–O88 and La80–F91 parted"}, {"state": "the path's end", "is": "no minimum, but the point to which the atoms were dragged", "energy_eV": -0.96, "lengths_Å": {"La73–F93": 2.74, "O82–H94": 0.96, "F93–H94": 2.7, "O82–La73": 3.86, "O82–La74": 5.38, "O82–La79": 5.77}, "other_bonds_since_the_reactants": "La59–O86, La73–F91, La74–F93 and La77–F93 formed, and La61–O88 and La80–F91 parted"}, {"state": "the surface after the step", "is": "a minimum", "lengths_Å": {"La73–F93": 2.72}, "bonded_neighbours_Å": {"La73": "O85 2.29, O84 2.34, O68 2.47, O67 2.77, O64 2.91, F91 2.51, F93 2.72", "La74": "O83 2.33, O86 2.34, O65 2.55, O68 2.83, O69 2.92, F93 2.46, F91 2.54", "La79": "O88 2.32, O90 2.32, O70 2.51, O64 2.62, O65 2.67, F91 2.38", "F93": "La74 2.46, La77 2.53, La73 2.72"}, "bader_charges_e": {"La73": 2.13, "La74": 2.14, "La79": 2.1, "F93": -0.82}, "gap_eV": {"r²SCAN+rVV10": 4.31, "HSE06-D3(BJ)": 5.19}, "band_edges_from_the_vacuum_eV": {"r²SCAN+rVV10": {"highest_filled": -5.73, "lowest_empty": -1.43}, "HSE06-D3(BJ)": {"highest_filled": -6.39, "lowest_empty": -1.2}}, "dipole_e_Å": -0.03, "other_bonds_since_the_reactants": "La59–O86, La73–F91, La74–F93 and La77–F93 formed, and La61–O88 and La80–F91 parted"}, {"state": "the leaving gas", "is": "a molecule of H₂O", "lengths_Å": {"O82–H94": 0.96}, "stiff_vibrations_per_cm": [1636, 3785, 3888], "bonded_neighbours_Å": {"O82": "H92 0.96, H94 0.96", "H94": "O82 0.96"}, "bader_charges_e": {"O82": -1.25, "H94": 0.62}, "homo_lumo_gap_eV": {"r²SCAN+rVV10": 7.2, "HSE06-D3(BJ)": 7.96}}]}, "structures": {"about": "Positions in Å of the reacting groups and the atoms that hold them, with the vacuum along +z. The minima and saddles are r²SCAN+rVV10's. The slab is periodic in its plane, so two bonded atoms may be printed a cell apart.", "the path's start": "O64 -0.07 0.07 14.21; O65 -1.80 3.35 14.27; O67 3.92 -0.01 14.15; O68 1.84 3.11 14.23; O69 -0.28 6.92 14.09; O70 -3.88 -0.01 14.24; La73 2.05 1.09 15.76; La74 0.04 4.51 15.70; La77 3.90 4.45 15.75; La79 -2.05 1.07 15.59; O82 2.06 1.54 18.35; O83 -1.91 5.62 16.35; O84 1.96 -1.18 16.20; O85 4.03 2.21 16.19; O86 1.97 5.79 15.41; O88 -3.92 2.27 16.26; O90 -1.99 -1.12 16.35; F91 -0.12 2.16 16.54; H92 1.25 1.36 18.83; F93 1.91 3.88 17.25; H94 2.03 2.52 18.15", "the surface after the step": "O64 -0.08 0.06 14.18; O65 -1.76 3.37 14.28; O67 3.93 0.01 14.16; O68 1.91 3.05 14.20; O69 -0.26 6.92 14.10; O70 -3.88 -0.04 14.22; La73 2.05 1.19 15.81; La74 0.01 4.50 15.72; La77 3.91 4.41 15.78; La79 -2.06 1.05 15.57; O83 -1.92 5.63 16.36; O84 1.96 -1.11 16.24; O85 4.07 2.15 16.32; O86 1.97 5.76 15.45; O88 -3.92 2.28 16.19; O90 -2.00 -1.14 16.34; F91 -0.17 2.11 16.54; F93 1.87 3.60 17.05"}, "notes_on_the_results": {"doubts": ["The path's start is a minimum at -1.55 eV in r²SCAN+rVV10, in which F93–H94 parted already. No saddle was located for that, and the path covers only the way on from there.", "One of the potential's lowest adsorbed complexes reacted as DFT relaxed it, by this step or another, so there may be a way with no barrier."]}, "run_times": ["search for the lowest product with the learned potential PET-MAD and D3(BJ), 2 runs (92 to 94 atoms): 272 to 511 s each on 16 vCPUs (AMD EPYC).", "r²SCAN+rVV10 relaxation in VASP, with the learned potential PET-MAD choosing the steps, 9 runs (90 to 94 atoms): 685 to 5,456 s each on 32 vCPUs (AMD EPYC, Intel Xeon).", "r²SCAN+rVV10 single point in VASP, after a rough start in RPBE, 11 runs (90 to 94 atoms): 481 to 911 s each on 32 vCPUs (AMD EPYC, Intel Xeon).", "r²SCAN+rVV10 relaxation of a molecule in VASP, with the learned potential PET-MAD choosing the steps, 2 runs (2 to 3 atoms): 112 to 241 s each on 8 vCPUs (AMD EPYC).", "r²SCAN+rVV10 single point of a molecule in VASP, after a rough start in RPBE, 2 runs (2 to 3 atoms): 94 to 126 s each on 8 vCPUs (AMD EPYC).", "relaxations with the learned potential PET-MAD and D3(BJ), 2 runs (91 to 92 atoms): 118 to 200 s each on 8 vCPUs (AMD EPYC, Intel Xeon).", "search for the step's paths with the learned potential PET-MAD and D3(BJ) (94 atoms): 3,537 s on 16 vCPUs (Intel Xeon).", "starts for a second search with the learned potential PET-MAD and D3(BJ) (94 atoms): 310 s on 8 vCPUs (AMD EPYC).", "searches for saddles and their ends with a learned potential, and not DFT (94 atoms): 183 s on one shared H100.", "r²SCAN+rVV10 search for saddles and their ends in VASP, with the learned potential PET-MAD choosing the steps (94 atoms): 4,530 s on 32 vCPUs (AMD EPYC).", "first guesses at the step's saddles with the learned potential PET-MAD and D3(BJ) (94 atoms): 339 s on 16 vCPUs (AMD EPYC).", "relaxations with a learned potential, and not DFT (91 atoms): 25 s on one shared H100.", "checks of the proposed structures with the learned potential PET-MAD and D3(BJ) (94 atoms): 39 s on 8 vCPUs (Intel Xeon).", "rev-vdW-DF2 single point in VASP, after a rough start in RPBE, 4 runs (91 to 94 atoms): 538 to 1,092 s each on 16 vCPUs (AMD EPYC, Intel Xeon).", "RPBE single point in VASP, after a rough start in RPBE, 4 runs (91 to 94 atoms): 490 to 789 s each on 16 vCPUs (AMD EPYC, Intel Xeon).", "HSE06-D3(BJ) single point in VASP, after a rough start in RPBE, 4 runs (91 to 94 atoms): 751 to 1,871 s each on 32 vCPUs (AMD EPYC, Intel Xeon).", "rev-vdW-DF2 single point of a molecule in VASP, after a rough start in RPBE, 2 runs (2 to 3 atoms): 34 to 57 s each on 8 vCPUs (AMD EPYC).", "RPBE single point of a molecule in VASP, after a rough start in RPBE, 2 runs (2 to 3 atoms): 20 to 21 s each on 8 vCPUs (AMD EPYC).", "HSE06-D3(BJ) single point of a molecule in VASP, after a rough start in RPBE, 2 runs (2 to 3 atoms): 30 to 32 s each on 8 vCPUs (AMD EPYC).", "r²SCAN+rVV10 force constants by finite differences in VASP, 3 runs (91 to 94 atoms): 10,814 to 18,597 s each on 32 vCPUs (AMD EPYC, Intel Xeon).", "r²SCAN+rVV10 force constants by finite differences in VASP, 2 runs (2 to 3 atoms): 263 to 548 s each on 8 vCPUs (AMD EPYC)."]}